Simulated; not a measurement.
{"formula": "NH4In(HPO3)2", "space_group": "P6_3mc", "property": "phonon spectrum", "method": {"name": "harmonic phonons by finite displacements in r²SCAN+rVV10", "program": "Our DFT code for the forces and phonopy 4.13 for the interpolation, with our own scripts for the force constants and sums", "known_error": "In our tests of r²SCAN, 11 of 136 crystals with a measured structure had an imaginary mode, and in 7 crystals whose lowest mode was at 20i to 73i cm⁻¹, VASP's lay within 9 cm⁻¹ of it."}, "notes": ["The force constants are from frozen waves at 4 distinct wavevectors, on a superlattice that is at least 10 Å across.", "The LO–TO splitting is from Born charges and ε∞ found by perturbation theory in our DFT code with r²SCAN.", "The optical frequencies at Γ are without the shift of the longitudinal modes.", "The zone's boundary is listed only where a wave doubles the cell.", "The dispersion's lines are in the reciprocal axes of the conventional cell, and run from Γ up to the wave that doubles the primitive cell. A point with * is interpolated, which is least sure for the lowest branches, and can make a real mode imaginary. At ζ = 0 the longitudinal modes have their shift for that direction. Only the lowest and the highest modes are listed, and … stands for the rest.", "A negative frequency is an imaginary one.", "The remaining notes are on the crystal's structure and ground state.", "The gap in r²SCAN+rVV10 is typically 20 to 30% too narrow, by our tests."], "caution": "Some of these results are doubtful; see the notes after them.", "values": {"has_imaginary_modes": true, "most_imaginary_frequency_cm-1": -339, "most_imaginary_at": "Γ", "highest_frequency_cm-1": 3471, "optical_frequencies_at_gamma_cm-1": [-339, -338, -86, -86, -78, -78, 34, 36, 54, 54, 69, 94, 94, 113, 113, 156, 156, 158, 158, 161, 161, 191, 191, 196, 196, 196, 210, 219, 255, 261, 261, 263, 263, 273, 282, 309, 309, 310, 310, 438, 438, 439, 439, 482, 482, 482, 482, 535, 555, 636, 659, 1004, 1005, 1028, 1028, 1029, 1029, 1031, 1031, 1033, 1033, 1044, 1044, 1044, 1044, 1073, 1088, 1107, 1107, 1109, 1109, 1406, 1406, 1407, 1407, 1500, 1510, 1684, 1684, 1684, 1684, 2490, 2493, 2507, 2507, 3346, 3347, 3411, 3411, 3411, 3411, 3458, 3470], "highest_longitudinal_frequency_at_gamma_cm-1": 3471, "frequencies_at_zone_boundary_cm-1": {"A": [-339, -339, -82, -82, -82, -82, 32, 32, 32, 32, 35, 35, 47, 47, 104, 104, 104, 104, 156, 156, 156, 156, 161, 161, 194, 194, 194, 194, 207, 207, 251, 251, 262, 262, 262, 262, 283, 283, 310, 310, 310, 310, 438, 438, 438, 438, 482, 482, 482, 482, 554, 554, 659, 659, 1005, 1005, 1028, 1028, 1028, 1028, 1032, 1032, 1032, 1032, 1044, 1044, 1044, 1044, 1088, 1088, 1108, 1108, 1108, 1108, 1406, 1406, 1406, 1406, 1510, 1510, 1684, 1684, 1684, 1684, 2493, 2493, 2507, 2507, 3347, 3347, 3411, 3411, 3411, 3411, 3470, 3470], "M": [-318, -318, -111, -96, -56, -53, 55, 68, 72, 78, 78, 82, 118, 133, 134, 137, 156, 158, 163, 165, 169, 173, 181, 182, 186, 192, 202, 202, 217, 218, 220, 224, 247, 253, 260, 262, 302, 304, 319, 322, 337, 340, 429, 429, 447, 450, 481, 482, 496, 500, 536, 538, 624, 628, 985, 986, 1029, 1029, 1031, 1031, 1032, 1034, 1045, 1046, 1047, 1051, 1053, 1056, 1100, 1102, 1109, 1110, 1193, 1201, 1394, 1394, 1410, 1417, 1493, 1495, 1681, 1683, 1698, 1702, 2489, 2489, 2505, 2505, 3344, 3345, 3410, 3410, 3420, 3420, 3455, 3455], "L": [-318, -318, -106, -106, -57, -57, 68, 68, 71, 71, 83, 83, 124, 124, 136, 136, 156, 156, 163, 163, 171, 171, 181, 181, 194, 194, 199, 199, 219, 219, 221, 221, 250, 250, 261, 261, 303, 303, 320, 320, 338, 338, 429, 429, 448, 448, 481, 481, 498, 498, 537, 537, 626, 626, 986, 986, 1029, 1029, 1032, 1032, 1033, 1033, 1045, 1045, 1049, 1049, 1054, 1054, 1101, 1101, 1109, 1109, 1196, 1196, 1394, 1394, 1414, 1414, 1494, 1494, 1682, 1682, 1700, 1700, 2489, 2489, 2505, 2505, 3344, 3344, 3410, 3410, 3420, 3420, 3455, 3455]}, "dispersion_cm-1": {"(ζ, 0, 0)": {"ζ = 0": [-339, -338, -86, -78, -78, -58, 0, 0, 0, 34, 36, 54, 54, 69, 94, 94, 113, 113, 155, 156, "…", 3411, 3411, 3411, 3419, 3458, 3470], "ζ = 1/4*": [-329, -328, -99, -91, -70, -41, 48, 60, 63, 68, 71, 78, 98, 105, 113, "…", 3411, 3416, 3420, 3456, 3462], "ζ = 1/2": [-318, -318, -111, -96, -56, -53, 55, 68, 72, 78, 78, 82, 118, 133, 134, 137, "…", 3410, 3420, 3420, 3455, 3455]}, "(ζ, ζ, 0)": {"ζ = 0": [-339, -338, -86, -78, -78, -58, 0, 0, 0, 34, 36, 54, 54, 69, 94, 94, 113, 113, 155, 156, "…", 3411, 3411, 3411, 3419, 3458, 3470], "ζ = 1/3*": [-315, -315, -97, -80, -80, -72, 73, 73, 90, 90, 119, 119, 133, 133, 134, 141, 141, 158, 162, 171, 176, 176, "…", 3344, 3344, 3411, 3412, 3419, 3419, 3454, 3454], "ζ = 1/2": [-318, -318, -111, -96, -56, -53, 55, 68, 72, 78, 78, 82, 118, 133, 134, 137, "…", 3410, 3420, 3420, 3455, 3455]}, "(0, 0, ζ)": {"ζ = 0": [-339, -338, -86, -86, -78, -78, 0, 0, 0, 34, 36, 54, 54, 69, 94, 94, 113, 113, 155, 155, 158, 158, 161, 161, "…", 3347, 3411, 3411, 3411, 3411, 3470, 3471], "ζ = 1/4*": [-339, -339, -85, -85, -79, -79, 16, 16, 25, 35, 36, 47, 47, 63, 97, 97, 110, 110, 156, 156, 157, 157, 161, "…", 3347, 3411, 3411, 3411, 3411, 3470, 3470], "ζ = 1/2": [-339, -339, -82, -82, -82, -82, 32, 32, 32, 32, 35, 35, 47, 47, 104, 104, 104, 104, 156, 156, 156, 156, 161, 161, 194, 194, 194, 194, 207, 207, 251, 251, 262, 262, 262, 262, 283, 283, 310, 310, 310, 310, 439, 439, 439, 439, "…", 2493, 2493, 2507, 2507, 3347, 3347, 3411, 3411, 3411, 3411, 3470, 3470]}}, "density_of_states": {"bin_width_cm-1": 200, "percent_of_modes": [21, 16, 10, 2, 2, 19, 2, 5, 4, 0, 0, 0, 4, 0, 0, 0, 2, 6], "percent_imaginary": 6.2}, "mean_frequency_cm-1": null, "zero_point_energy_meV_per_atom": null, "vibrational_entropy_J_per_K_mol_atoms": null, "isochoric_heat_capacity_J_per_K_mol_atoms": null}, "structure": {"cell": {"a": 5.456, "c": 13.004}, "sites": [["N", "2b", "1/3", "2/3", 0], ["H", "2a", 0, 0, 0.2439], ["H", "2b", "1/3", "2/3", 0.4384], ["H", "2b", "1/3", "2/3", 0.9214], ["H", "6c", 0.4354, 0.5646, 0.0266], ["In", "2b", "1/3", "2/3", 0.7013], ["P", "2a", 0, 0, 0.1364], ["P", "2b", "1/3", "2/3", 0.3307], ["O", "6c", 0.1542, 0.8458, 0.5996], ["O", "6c", 0.4886, 0.5114, 0.2998]], "relaxed_in": "r²SCAN+rVV10", "starting_structure": "a measured one from the Crystallography Open Database"}, "ground_state": {"method": "r²SCAN+rVV10", "program": "our DFT code", "energy_above_hull_meV_per_atom": 12, "magnetic_order": "none"}, "notes_on_the_results": {"notes": ["There are imaginary modes at 4 of the 4 wavevectors that were calculated. The lowest calculated mode is 339i cm⁻¹ at Γ. It has 95% of its kinetic energy on H, and moves the atoms mostly perpendicular to c. H moves furthest. So the crystal would distort at 0 K, unless zero-point motion prevents it. Heat can make such a structure stable, which harmonic phonons can't show.", "The sums over the modes don't count as values, since they need every mode to be real. With every imaginary mode, which is 6.2% of all, taken as a real one of the same size, the sums over the zone give a mean frequency of 913 cm⁻¹, a zero-point energy of 169.8 meV per atom, and at 298 K an entropy of 15.3 and a heat capacity of 13.0 J/(K·mol of atoms). The lowest gap in the spectrum runs from 357 to 429 cm⁻¹."]}, "run_times": {"this_property": ["Our DFT code, r²SCAN+rVV10 single point (32 atoms, 72 k-points): 31 s on 4 vCPUs (AMD EPYC).", "Our DFT code, r²SCAN+rVV10 single point, 97 runs: from 11 s (32 atoms, 72 k-points) to 37 s (64 atoms, 36 k-points) on 16 vCPUs, summing to 39 min.", "Our DFT code, r²SCAN DFPT permittivity and Born charges with their ground state (32 atoms, 50 k-points, further k-points of its own for the field's response): 19 s on 16 vCPUs (AMD EPYC).", "phonopy, phonon spectrum and thermal properties from given force constants (32 atoms): 7 s on 4 vCPUs (AMD EPYC).", "phonopy, phonon density of states from given force constants (32 atoms): 3 s on 4 vCPUs (AMD EPYC).", "phonopy, phonon dispersion from given force constants (32 atoms): 2 s on 4 vCPUs (AMD EPYC).", "Together these used 10 vCPU-hours."]}}